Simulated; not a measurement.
{"material": "RhSn on c-BN(001)", "family": "contacts to nitride semiconductors", "design": {"semiconductor": "c-BN", "face": "(001)", "contact": "RhSn"}, "name": "RhSn on c-BN(001)", "semiconductor": "c-BN", "semiconductor_face": "(001)", "contact": "RhSn", "contact_structure": "relaxed from COD 1538742", "contact_space_group": "P2_13", "spin": "none, so any magnetic order is left out", "terminating_element": null, "segregated_element": null, "method": "Periodic cells of alternating semiconductor and contact, each with two interfaces and its own orientation of the contact, which takes the strain. The learned potential PET-MAD chose each cell's endings and arrangement. Our DFT code then relaxed all but the semiconductor's middle in r²SCAN (PAW, 480 eV). A barrier joins r²SCAN's Fermi level to the bulk's HSE06 band edges through the electrostatic potential in that middle, with spin–orbit coupling in the valence edge. It and the interface energy are means of the cell's two interfaces. The interface energy is against the bulk semiconductor and the strained contact, whose strain energy is the learned potential's, at the chemical potentials given, which are in the middle of any range that is left free, and against the pure element for any added atoms. That with no reservoir has each cell at the potentials that favour it least, of those that the two crystals allow. A relaxation has settled once its forces are under 0.12 eV/Å and the next step promises under 0.03 eV, or once they are under 0.35 eV/Å and two steps have gained under 0.03 eV.", "check_against_measurements": {"summary": "This method failed its comparison with measurements on such contacts. Against published electron barriers of 13 contacts on GaN and AlN, it was 1.16 eV off (root mean square), though studies of n-type and p-type layers differ by more than that among themselves. Within one study, the difference between two contacts was 1.00 eV off, which is worse than the 0.42 eV of predicting none. AlGaN₂, BN, most compounds and interface energies are unchecked. That comparison came before the search was made to favour stoichiometric faces, and a rerun of most of its cases was still worse than predicting none. The calculated gaps of GaN and AlN are 3.15 and 5.61 eV, against a measured 3.43 (Liu et al., MRS Proceedings) and 6.02 (Physical Review B 82, 075208, 2010). So these values are this method's, and aren't known to be a real contact's.", "properties": {}}, "notes": ["with one cell, the barrier is that of the arrangement found, and another search could give a different one", "every interface is clean and at 0 K; the search lets the outer 3 to 4 Å of each crystal mix, which for a reactive metal can take up most or all of the contact, as that may be only 11 Å thick", "the search is short and can miss the lowest arrangement, and the barriers have no image lowering or band bending", "the k-mesh is shifted to leave out the zone's centre, so states at a band's very edge aren't sampled; a negative barrier means that the Fermi level lies in the band, and its size is rough", "VASP supplied the band edges' small steps from the k-mesh to the true extrema, and the spin–orbit shift", "in choosing the cells, any more or less N than a stoichiometric face has was priced at whichever end of the semiconductor's range of chemical potentials favours it least"], "electron_barrier_eV": 4.12, "hole_barrier_eV": 1.67, "hse06_band_gap_eV": 5.78, "interface_energy_J_per_m2": 4.73, "interface_energy_with_no_reservoir_J_per_m2": 4.73, "values_are": "means over the cells", "cells_without_a_result": 0, "barrier_standard_error_eV": 0.27, "barrier_standard_error_is": "from the 0.27 eV by which such a contact's cells usually scatter", "chemical_potentials_against_the_elements_eV": {"B": -1.32, "N": -1.32, "Rh": -0.52, "Sn": -0.52}, "cells": [{"contact_face": "(100)", "contact_strains_percent": [-0.9, -0.9], "area_angstrom2": 26.1, "formula": "B36N36Rh10Sn10", "electron_barrier_eV": 4.12, "hole_barrier_eV": 1.67, "interface_energy_J_per_m2": 4.73, "rough_electron_barriers_at_the_semiconductors_upper_and_lower_faces_from_the_field_in_its_middle_eV": [4.05, 4.18], "k_mesh": [6, 6, 1], "largest_force_eV_per_angstrom": 0.23, "relaxation_settled": true, "thickest_mixed_layer_angstrom": 0.0, "contact_atoms": 20, "contact_atoms_over_3.6_angstrom_from_the_semiconductors": 13, "structure_from_the_learned_potential": {"lattice_angstrom": [[5.11, 0.0, 0.0], [0.0, 5.11, 0.0], [-0.966, 0.016, 30.393]], "species": ["Sn", "Rh", "Sn", "Rh", "Rh", "Sn", "B", "B", "N", "N", "N", "N", "B", "B", "B", "B", "N", "N", "N", "N", "B", "B", "B", "B", "N", "N", "N", "N", "B", "B", "B", "B", "N", "N", "N", "N", "B", "B", "B", "B", "N", "N", "N", "N", "B", "B", "B", "B", "N", "N", "N", "N", "B", "B", "B", "B", "N", "N", "N", "N", "B", "B", "B", "B", "N", "N", "N", "N", "B", "B", "B", "B", "N", "N", "N", "N", "B", "B", "Sn", "Rh", "Sn", "Rh", "Sn", "Rh", "Sn", "Rh", "Rh", "Sn", "Sn", "Rh", "Rh", "Sn"], "cartesian_positions_angstrom": [[4.816, 0.156, -12.808], [2.256, 1.133, -12.733], [3.875, 2.686, -11.133], [1.271, 3.703, -10.97], [3.835, 0.086, -10.314], [1.291, 1.136, -9.978], [1.279, 3.793, -8.895], [3.833, 3.837, -8.731], [1.278, 2.578, -8.12], [1.278, 5.026, -8.106], [3.831, 2.607, -8.084], [3.828, 5.083, -8.07], [5.104, 2.537, -7.235], [2.561, 2.539, -7.233], [0.006, 0.013, -7.22], [2.547, 0.013, -7.217], [0.005, 1.278, -6.32], [2.549, 1.279, -6.319], [0.005, 3.831, -6.299], [2.55, 3.833, -6.297], [3.833, 1.275, -5.415], [1.278, 1.282, -5.411], [3.834, 3.829, -5.41], [1.278, 3.835, -5.406], [3.833, 2.551, -4.512], [3.834, 0.001, -4.512], [1.277, 2.555, -4.508], [1.279, 0.005, -4.508], [2.556, 2.554, -3.61], [2.557, 0.002, -3.61], [5.111, 2.554, -3.61], [5.112, 0.001, -3.61], [2.555, 3.832, -2.71], [2.555, 1.278, -2.71], [5.11, 3.832, -2.71], [5.11, 1.278, -2.71], [3.832, 1.278, -1.807], [3.832, 3.832, -1.807], [1.278, 1.278, -1.807], [1.278, 3.832, -1.807], [3.832, 2.555, -0.903], [3.832, 5.11, -0.903], [1.278, 2.555, -0.903], [1.278, 5.11, -0.903], [0.0, 0.0, 0.0], [0.0, 2.555, 0.0], [2.555, 0.0, 0.0], [2.555, 2.555, 0.0], [0.0, 1.278, 0.903], [0.0, 3.832, 0.903], [2.555, 1.278, 0.903], [2.555, 3.832, 0.903], [1.278, 3.832, 1.807], [1.278, 1.278, 1.807], [3.832, 3.832, 1.807], [3.832, 1.278, 1.807], [1.278, 5.11, 2.71], [1.278, 2.555, 2.71], [3.832, 5.11, 2.71], [3.832, 2.555, 2.71], [2.556, 2.549, 3.614], [2.556, 0.006, 3.615], [0.001, 2.547, 3.606], [0.001, 0.009, 3.608], [5.112, 3.831, 4.474], [2.557, 3.832, 4.508], [0.002, 1.28, 4.52], [2.556, 1.278, 4.534], [1.269, 3.831, 5.382], [3.846, 3.831, 5.381], [3.812, 1.277, 5.462], [1.302, 1.279, 5.464], [3.882, 5.089, 6.304], [1.234, 5.09, 6.308], [3.881, 2.574, 6.312], [1.234, 2.578, 6.316], [0.001, 4.909, 7.036], [5.109, 2.739, 7.054], [2.555, 3.87, 7.814], [5.091, 3.832, 8.817], [0.139, 1.26, 9.585], [2.609, 0.192, 10.049], [1.301, 3.546, 11.391], [3.896, 2.68, 11.461], [3.892, 0.181, 12.366], [1.383, 1.173, 12.555], [0.313, 3.724, 13.995], [2.924, 2.754, 14.068], [0.361, 1.107, 15.009], [2.87, 0.116, 15.088], [3.904, 2.693, 16.607], [1.282, 3.665, 16.666]]}, "structure_relaxed_in_r2scan": {"lattice_angstrom": [[5.11, 0.0, 0.0], [0.0, 5.11, 0.0], [-0.994, -0.008, 30.37]], "species": ["Sn", "Rh", "Sn", "Rh", "Rh", "Sn", "B", "B", "N", "N", "N", "N", "B", "B", "B", "B", "N", "N", "N", "N", "B", "B", "B", "B", "N", "N", "N", "N", "B", "B", "B", "B", "N", "N", "N", "N", "B", "B", "B", "B", "N", "N", "N", "N", "B", "B", "B", "B", "N", "N", "N", "N", "B", "B", "B", "B", "N", "N", "N", "N", "B", "B", "B", "B", "N", "N", "N", "N", "B", "B", "B", "B", "N", "N", "N", "N", "B", "B", "Sn", "Rh", "Sn", "Rh", "Sn", "Rh", "Sn", "Rh", "Rh", "Sn", "Sn", "Rh", "Rh", "Sn"], "cartesian_positions_angstrom": [[4.849, 0.173, -12.792], [2.293, 1.174, -12.644], [3.895, 2.693, -11.1], [1.246, 3.74, -10.994], [3.798, 0.092, -10.293], [1.274, 1.17, -9.912], [1.28, 3.809, -8.924], [3.83, 3.827, -8.723], [1.273, 2.59, -8.147], [1.279, 5.034, -8.113], [3.828, 2.586, -8.104], [3.832, 5.063, -8.073], [5.098, 2.541, -7.234], [2.554, 2.543, -7.235], [0.018, 0.003, -7.212], [2.543, 0.004, -7.211], [0.007, 1.278, -6.329], [2.544, 1.278, -6.328], [0.011, 3.828, -6.3], [2.546, 3.83, -6.299], [3.83, 1.277, -5.419], [1.275, 1.281, -5.407], [3.833, 3.829, -5.414], [1.279, 3.833, -5.402], [3.832, 2.552, -4.513], [3.832, 0.002, -4.512], [1.274, 2.555, -4.506], [1.274, 0.003, -4.507], [2.555, 2.553, -3.608], [2.552, 0.001, -3.608], [5.108, 2.553, -3.606], [5.109, 0.001, -3.607], [2.555, 3.832, -2.71], [2.555, 1.278, -2.71], [5.11, 3.832, -2.71], [5.11, 1.278, -2.71], [3.832, 1.278, -1.807], [3.832, 3.832, -1.807], [1.278, 1.278, -1.807], [1.278, 3.832, -1.807], [3.832, 2.555, -0.903], [3.832, 5.11, -0.903], [1.278, 2.555, -0.903], [1.278, 5.11, -0.903], [0.0, 0.0, 0.0], [0.0, 2.555, 0.0], [2.555, 0.0, 0.0], [2.555, 2.555, 0.0], [0.0, 1.278, 0.903], [0.0, 3.832, 0.903], [2.555, 1.278, 0.903], [2.555, 3.832, 0.903], [1.278, 3.832, 1.807], [1.278, 1.278, 1.807], [3.832, 3.832, 1.807], [3.832, 1.278, 1.807], [1.278, 5.11, 2.71], [1.278, 2.555, 2.71], [3.832, 5.11, 2.71], [3.832, 2.555, 2.71], [2.554, 2.548, 3.616], [2.554, 0.008, 3.613], [0.0, 2.551, 3.605], [0.001, 0.008, 3.604], [5.111, 3.835, 4.475], [2.554, 3.835, 4.52], [0.002, 1.28, 4.521], [2.554, 1.277, 4.544], [1.26, 3.838, 5.38], [3.847, 3.836, 5.38], [3.82, 1.283, 5.458], [1.291, 1.283, 5.464], [3.876, 5.097, 6.311], [1.226, 5.098, 6.325], [3.874, 2.578, 6.321], [1.235, 2.585, 6.33], [-0.009, 4.871, 7.029], [5.103, 2.779, 7.047], [2.542, 3.9, 7.757], [5.041, 3.831, 8.864], [0.155, 1.265, 9.592], [2.618, 0.175, 10.031], [1.28, 3.574, 11.389], [3.864, 2.66, 11.434], [3.907, 0.168, 12.357], [1.412, 1.176, 12.496], [0.339, 3.716, 13.971], [2.944, 2.738, 14.065], [0.393, 1.085, 15.0], [2.88, 0.099, 15.072], [3.94, 2.654, 16.582], [1.305, 3.654, 16.681]]}}], "run_times": ["structure search with the learned potential PET-MAD (92 atoms): 602 s on 16 vCPUs (AMD EPYC).", "r²SCAN relaxation in our DFT code (92 atoms): 177 s on 16 vCPUs (Intel Xeon).", "r²SCAN single point in our DFT code (92 atoms): 256 s on 16 vCPUs (Intel Xeon)."]}